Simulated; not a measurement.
{"formula": "C19H15N2P", "space_group": "P-1", "property": "effective masses", "method": {"name": "r²SCAN+rVV10 without spin–orbit coupling or phonons, as the bare bands' conductivity masses, averaged over each edge's carriers at 300 K", "program": "The DFT code and BoltzTraP2 26.3.1"}, "notes": ["A carrier's mass is the harmonic mean over directions.", "The distance to the next band is the least at one k-point, among the states within 0.1 eV of the edge.", "A density-of-states mass gives the effective density of states at 300 K, and can lie under the conductivity mass where a band isn't parabolic.", "Values are capped at 50 mₑ. A heavier mass is only rough, and the interpolation's noise can make it far too light.", "Coordinates of k are in the reciprocal axes of the conventional cell.", "The remaining notes are on the crystal's structure and ground state.", "In a crystal of molecules, the gap in r²SCAN+rVV10 was typically 35 to 45% narrower than by G₀W₀ in our tests."], "values": {"electron_mass_mₑ": 4.7, "electron_masses_by_direction_mₑ": {"at 4° from [101]": 2.5, "at 13° from the normal to the ac plane": 5.2, "at 23° from a": 20}, "electron_density_of_states_mass_mₑ": 4.1, "effective_density_of_conduction_states_at_300_K_per_cm3": 2.1e+20, "conduction_bottom_at": "zone-boundary point k = (0.5, 0, 0)", "distance_to_the_next_conduction_band_eV": 0.14, "hole_mass_mₑ": 11, "hole_masses_by_direction_mₑ": {"at 18° from the normal to the ac plane": 4.8, "at 17° from a": 23, "at 6° from the normal to the ab plane": "over 50"}, "hole_density_of_states_mass_mₑ": 9.9, "effective_density_of_valence_states_at_300_K_per_cm3": 7.8e+20, "valence_top_at": "Γ", "distance_to_the_next_valence_band_eV": 0.0}, "structure": {"cell": {"a": 8.323, "b": 9.417, "c": 10.979, "alpha": 94.49, "beta": 111.46, "gamma": 107.1}, "sites": [["C", "2i", -0.0031, 0.2767, 0.4495], ["C", "2i", 0.0299, 0.181, 0.6494], ["C", "2i", 0.0422, 0.4683, 0.1624], ["C", "2i", 0.0641, 0.8373, 0.487], ["C", "2i", 0.0733, 0.8009, 0.9262], ["C", "2i", 0.1019, 0.6627, 0.9199], ["C", "2i", 0.0984, 0.1911, 0.1493], ["C", "2i", 0.1481, 0.4062, 0.5204], ["C", "2i", 0.1841, 0.3119, 0.7226], ["C", "2i", 0.2126, 0.4601, 0.2382], ["C", "2i", 0.2432, 0.322, 0.232], ["C", "2i", 0.2474, 0.4275, 0.6585], ["C", "2i", 0.2797, 0.3261, 0.8615], ["C", "2i", 0.3924, 0.0271, 0.3425], ["C", "2i", 0.3898, 0.8802, 0.3125], ["C", "2i", 0.4509, 0.0396, 0.8282], ["C", "2i", 0.4519, 0.8933, 0.8002], ["C", "2i", 0.4704, 0.1414, 0.2861], ["C", "2i", 0.4698, 0.8471, 0.2279], ["H", "2i", 0.0118, 0.9053, 0.2977], ["H", "2i", 0.022, 0.5768, 0.1665], ["H", "2i", 0.0754, 0.7351, 0.6574], ["H", "2i", 0.1197, 0.0831, 0.1418], ["H", "2i", 0.1848, 0.9028, 0.9916], ["H", "2i", 0.1823, 0.9385, 0.5442], ["H", "2i", 0.1911, 0.4936, 0.4692], ["H", "2i", 0.235, 0.6563, 0.9796], ["H", "2i", 0.3244, 0.5614, 0.3043], ["H", "2i", 0.3285, 0.7935, 0.3577], ["H", "2i", 0.3359, 0.0543, 0.4124], ["H", "2i", 0.3894, 0.0659, 0.8946], ["H", "2i", 0.3905, 0.8055, 0.8445], ["H", "2i", 0.4606, 0.5668, 0.8314], ["H", "2i", 0.47, 0.7332, 0.2054], ["P", "2i", 0.4738, 0.3297, 0.3411], ["N", "2i", 0.3619, 0.3378, 0.975], ["N", "2i", 0.4003, 0.5549, 0.7301]], "relaxed_in": "r²SCAN+rVV10", "starting_structure": "a measured one from the Crystallography Open Database"}, "ground_state": {"method": "r²SCAN+rVV10", "program": "dft", "energy_above_hull_meV_per_atom": 214, "magnetic_order": "none"}, "notes_on_the_results": {"notes": ["Holes, whose edge lies at Γ: 4.84 mₑ at 18° from the normal to the ac plane, 22.7 at 17° from a and 61 at 6° from the normal to the ab plane, with a harmonic mean of 11.2. Their density-of-states mass, with all bands and valleys, is 9.90 mₑ. At the edge's own wavevector, the next band lies 0.29 eV lower. Among the states within 0.1 eV of the edge, that vertical distance falls to zero.", "The remaining notes are on the crystal's structure and ground state.", "Its volume ends 6% smaller than in the measured structure from which it began. The calculation leaves out thermal and zero-point expansion."], "on_the_method": {"known_error": "We have no test on crystals of molecules or on bands as narrow as its electrons' and holes', whose masses depend strongly on the functional, and whose real carriers often hop as small polarons."}}, "run_times": {"this_property": ["r²SCAN+rVV10 single point with band energies, 6 runs (74 atoms, 12 k-points): from 13 s (bands at 1 k-point) to 2.0 min (bands at 320 k-points) on 16 vCPUs (Intel Xeon), summing to 6.9 min.", "BoltzTraP2, band interpolation and Boltzmann transport (74 atoms, 6 bands, 393 irreducible k-points): 5 s on 4 vCPUs (AMD EPYC).", "Together these used 1.8 vCPU-hours."]}}